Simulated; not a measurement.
{"formula": "Tl2Pb2Te3", "space_group": "C2/m", "property": "Bader charges", "method": {"name": "r²SCAN+rVV10, with Bader's analysis of the density", "program": "our DFT code", "known_error": "In our tests on over 100 crystals, our DFT code's and VASP's mean charges of an element differed by 0.01 e in the median, and by about 0.3 e at most, in perchlorates, where our DFT code's match a calculation with all the electrons."}, "notes": ["Sites are numbered by element in the order of the structure's list, and are given only where an element's atoms differ by 0.05 e or more.", "A Bader charge is not an oxidation state: in a salt it's usually smaller, and in an alloy it also counts how the atoms share the space.", "Our own script averages the atoms' charges, and gives any maximum of the density on a bond between two like atoms of a non-metal or metalloid to those atoms.", "The values leave out spin–orbit coupling.", "The remaining notes are on the crystal's structure and ground state.", "The ground state's two gaps alone don't show whether spin–orbit coupling has inverted the bands.", "Without spin–orbit coupling, the gap in r²SCAN+rVV10 of a compound of Pb, Bi or Po can be far wider than the real one, as it is in PbTe and Bi₂Te₃.", "With spin–orbit coupling a gap in r²SCAN+rVV10 is usually too narrow, unless the bands are inverted, so it needn't be nearer the real one than the gap without."], "values": {"mean_charges_e": {"Tl": 0.37, "Pb": 0.7, "Te": -0.72}, "charges_of_unlike_sites_e": {"Te1": -0.78, "Te2": -0.68}, "mean_basin_volumes_Å3": {"Tl": 33.5, "Pb": 30.1, "Te": 39.9}}, "structure": {"cell": {"a": 15.307, "b": 4.617, "c": 6.982, "beta": 91.23}, "sites": [["Tl", "4i", 0.1034, 0, 0.4173], ["Pb", "4i", 0.3651, 0, 0.1368], ["Te", "2a", 0, 0, 0], ["Te", "4i", 0.2765, 0, 0.7513]], "relaxed_in": "r²SCAN+rVV10", "starting_structure": "a calculated one from the Alexandria database"}, "ground_state": {"method": "r²SCAN+rVV10", "program": "our DFT code", "energy_above_hull_meV_per_atom": 66, "magnetic_order": "none"}, "run_times": {"this_property": ["Our DFT code, r²SCAN+rVV10 single point with Bader charges (7 atoms, 162 k-points): 36 s on 4 vCPUs (Intel Xeon)."]}}